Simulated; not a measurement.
{"formula": "YVO4", "space_group": "Cmcm", "property": "point defect", "of": {"defect": "Mg on Y's site"}, "method": {"name": "DD-RSH-CAM supercell at one k-point, with the atoms held where r²SCAN left them after a search in PBEsol, and corrected for its size", "program": "VASP 6.6.1, with our DFT code for the band gap and the permittivities, and pydefect 0.10.1 for the correction", "known_error": "Four deep acceptors' levels were 0.4 to 1.2 eV deeper than measured."}, "notes": ["Charges from +1 to −1 were calculated, in a supercell of 72 atoms whose images lie 9.7 Å apart. There, at one mean-value k-point, away from Γ, VASP relaxed nine defect structures with PBEsol, and then, with r²SCAN, the best at each charge that the defect held. A relaxation stops, often at its first step in the second functional, once it is predicted to gain under 4 meV more in the first or 8 meV in the second, and that gain is counted. One that runs out of steps may have up to 50 meV left. The size correction (after Kumagai and Oba) uses a static permittivity of 9.8 to 16.8 by axis.", "VASP then ran DD-RSH-CAM on four of the defect's structures and on the perfect cell, with the atoms held. Those are the states that were stable in r²SCAN or might become so, and the hybrid hasn't tested any other charge. The valence-band top is the perfect cell's highest level, moved by r²SCAN's step from its k-point to the true top, and the gap of 6.8 eV is DD-RSH-CAM's by our DFT code. DD-RSH-CAM's share of exact exchange falls from 100% at short range to 28% at long range, which is the inverse of the crystal's electronic permittivity, and is half way between at 0.4 Å. Where a band edge is made of d levels whose shell isn't full, DD-RSH-CAM's gap can be far too wide: by 1 to 3 eV in the monoxides from MnO to NiO (Liu et al., 2020, J. Phys.: Condens. Matter 32, 015502). In our tests it is 0.7 eV too wide in TiO₂, whose shell is empty, and in LiCoO₂, whose cobalt has no moment, it is 6.5 eV where HSE06 gives 4.2.", "This Mg has no valence electron left to give once the defect's charge is −1, so at +1 the further holes are on the host's atoms. Only the nearest neighbours are listed, so longer bonds may be left out.", "The remaining notes are on the crystal's structure and ground state.", "In our tests on thirteen oxides of pentavalent V, the gap in r²SCAN was from 13% narrower than the measured one to 30% wider, and more often wider."], "caution": "Some of these results are doubtful; see the notes after them.", "values": {"host_band_gap_eV": 6.8, "stable_charges": [1, 0, -1], "transition_levels": [{"charges": "+1/0", "above_valence_band_eV": 2.13, "below_conduction_band_eV": 4.68}, {"charges": "0/-1", "above_valence_band_eV": 2.23, "below_conduction_band_eV": 4.58}]}, "structure": {"cell": {"a": 5.781, "b": 8.639, "c": 7.165}, "sites": [["Y", "4a", 0, 0, 0], ["V", "4c", 0, 0.3648, 0.25], ["O", "8f", 0, 0.2555, 0.0582], ["O", "8g", 0.2452, 0.9757, 0.25]], "relaxed_in": "r²SCAN", "starting_structure": "a calculated one from the Open Quantum Materials Database"}, "ground_state": {"method": "r²SCAN", "program": "our DFT code", "energy_above_hull_meV_per_atom": 97, "magnetic_order": "none"}, "notes_on_the_results": {"notes": ["As the Fermi level rises through the gap, the defect's charge goes from +1 to 0, then −1. (+1/0) lies 2.13 eV above the valence-band top and 4.68 eV below the conduction-band bottom. (0/−1) lies 2.23 eV above the valence-band top and 4.58 eV below the conduction-band bottom.", "Counting from the valence-band top, the study from r²SCAN's energies, in HSE06's gap of 4.9 eV, has (+1/0) at 0.98 eV; (0/−1) at 1.09 eV. That puts (+1/0) 3.90 eV and (0/−1) 3.79 eV below HSE06's conduction-band bottom. That study's energy at a charge of 0 isn't plain r²SCAN's, whose self-interaction tends to spread a carrier. The trapped hole's energy is taken from its orbital, as calculated in the same structure without that carrier.", "At a charge of −1, it has 6 O at 2.08 to 2.23 Å, where Y had 6 O at 2.25 to 2.29 Å. At a charge of 0, with one unpaired electron and 70% of the atoms' spin on one O, it has 6 O at 2.01 to 2.20 Å, where Y had 6 O at 2.25 to 2.29 Å. At a charge of +1, it has 5 O at 2.00 to 2.33 Å, where Y had 6 O at 2.25 to 2.29 Å (of which 1 O is now 2.47 Å away), and lies 0.3 Å off the site, and 2 O atoms have moved 0.8 Å off their sites, and two O have formed a bond of 1.48 Å.", "At a charge of 0, DD-RSH-CAM leaves a force of 2.6 eV/Å, net of any in the perfect cell, on an atom, so that state might gain up to some tenths of an eV by relaxing. With self-interaction taken out, the study in r²SCAN traps a hole 1.09 eV from the valence-band top, at a charge of 0. Methods can differ by half an eV or more on such a carrier, even on one structure.", "The charge 0 is stable by only 0.05 eV, which is within this method's error, so it may not be stable at all.", "The remaining notes are on the crystal's structure and ground state.", "The crystal lies 97 meV per atom above another structure of this formula, a measured one (COD 9009764) in space group I4_1/amd."]}, "run_times": {"this_property": ["Our DFT code, r²SCAN DFPT permittivity and Born charges with their ground state (12 atoms, 48 k-points, further k-points of its own for the field's response): 10 s on 16 vCPUs (AMD EPYC).", "Our DFT code, RPA@r²SCAN dielectric matrix at one q-point with its ground state (12 atoms, 4 k-points, 746 empty bands, 150 eV screening cutoff): 8 s on 16 vCPUs (AMD EPYC).", "Our DFT code, DD-RSH-CAM single point (12 atoms, 32 k-points): 22 s on 16 vCPUs (AMD EPYC).", "Our DFT code, DD-RSH-CAM's screened stand-in single point with band energies (12 atoms, 32 k-points, bands at 1 k-point): 53 s on 16 vCPUs (Intel Xeon).", "Our DFT code, r²SCAN single point (12 atoms, 48 k-points): 8 s on 4 vCPUs (Intel Xeon).", "Our DFT code, HSE06 single point with band energies (12 atoms, 32 k-points, bands at 1 k-point): 20 s on 16 vCPUs (AMD EPYC).", "Our DFT code, r²SCAN single point with band energies (12 atoms, 120 k-points, bands at 4 k-points): 14 s on 4 vCPUs (Intel Xeon).", "Our DFT code, r²SCAN DFPT Γ-point phonons, permittivity and Born charges with their ground state (12 atoms, 48 k-points, further k-points of its own for the field's response): 18 s on 16 vCPUs (AMD EPYC).", "pydefect, finite-size charge corrections, 16 runs: 2 to 6 s each on 4 vCPUs, summing to 59 s.", "Its runs, timed or not, include those on the perfect crystal, and the semilocal search for the defect's structures."]}}